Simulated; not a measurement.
{"formula": "Gd(NO3)(OH)2", "space_group": "P2_1", "property": "relaxed structure and ground state", "method": {"name": "revPBE", "program": "dft", "in_general": "The crystal is relaxed with density functional theory in a plane-wave PAW code, using revPBE, a GGA functional, with spin. DFT starts from a learned potential's guess (PET-MAD or PET-OMat) where that lies near the starting structure, and from the starting structure too where the guess goes far. A few collinear magnetic orders are tried wherever a moment survives, and the relaxation keeps the starting symmetry unless such an order lowers it. All this is at 0 K, for perfectly ordered crystals, without zero-point energy, spin–orbit coupling, a Hubbard U or long-range dispersion forces."}, "structure": {"cell": {"a": 6.615, "b": 3.816, "c": 8.299, "beta": 94.85}, "sites": [["Gd", "2a", 0.2402, 0, 0.4194], ["N", "2a", 0.2746, 0.3087, 0.0953], ["H", "2a", 0.0689, 1.0126, 0.7383], ["H", "2a", 0.3421, 0.4896, 0.6826], ["O", "2a", 0.009, 0.014, 0.6272], ["O", "2a", 0.1484, 0.0665, 0.1242], ["O", "2a", 0.3007, 0.4056, 0.9583], ["O", "2a", 0.3753, 0.4425, 0.2221], ["O", "2a", 0.3781, 0.4885, 0.5715]], "relaxed_in": "revPBE", "starting_structure": "a measured one from the Crystallography Open Database", "before_relaxation": {"space_group": "P2_1", "cell": {"a": 6.355, "b": 3.723, "c": 7.749, "beta": 96.92}, "sites": [["Gd", "2a", 0.2369, 0, 0.4086], ["N", "2a", 0.2769, 0.3697, 0.0728], ["H", "2a", 0.0838, 0.9987, 0.7533], ["H", "2a", 0.3261, 0.4976, 0.6797], ["O", "2a", 0.02, 0.0097, 0.6403], ["O", "2a", 0.1529, 0.1111, 0.0842], ["O", "2a", 0.3104, 0.5017, 0.9319], ["O", "2a", 0.371, 0.4787, 0.2138], ["O", "2a", 0.3785, 0.5037, 0.5749]]}}, "values": {"volume_Å3_per_atom": 11.6, "density_g_per_cm3": 4.03, "formation_energy_eV_per_atom": -1.343, "band_gap_eV": 3.03, "least_direct_gap_eV": 3.03, "magnetic_order": "antiferromagnetic", "net_spin_moment_μB_per_formula_unit": 0.0, "largest_atomic_spin_moment_μB": 6.85}, "measured": ["Measured at an unlisted temperature: a = 6.355 Å, b = 3.723 Å, c = 7.749 Å and β = 96.92° (Song et al., Chemistry of Materials, 2017; COD 4002700). The relaxed volume is 14.7% larger. In the measured cell, the relaxed fractional coordinates put the farthest atom 0.34 Å from its measured place."], "notes_on_the_results": {"notes": ["Relaxed Gd(NO₃)(OH)₂: space group P2_1, 18 atoms in the primitive cell, 11.60 Å³ per atom, 4.03 g/cm³", "Neighbours: Gd has 9 O at 2.39 to 2.87 Å. N has 3 O (1 at 1.22, 1 at 1.28 and 1 at 1.30 Å). H1 has 1 O at 0.97 Å, and faces 1 O at 2.73 Å (O–H···O 142°, beyond van der Waals contact). H2 has 1 O at 0.97 Å, and faces 1 O at 2.35 Å (O–H···O 169°). O1 and O5 have 1 H at 0.97 Å and 3 Gd at 2.39 to 2.57 Å. O2 has 1 N at 1.28 Å and 1 Gd at 2.49 Å. O3 has 1 N at 1.22 Å. O4 has 1 N at 1.30 Å and 2 Gd at 2.56 and 2.87 Å. The shortest Gd–N distance is 2.96 Å and Gd–Gd 3.82 Å.", "The strongest bonds, judged by their lengths, form layers, and the shortest contact between those is H–O at 2.35 Å. Between atoms other than H it is O–O at 3.05 Å.", "DFT ends in this structure both from the starting structure and from a learned potential's guess.", "Formation energy: −1.343 eV per atom, from ferromagnetic hcp Gd (space group P6_3/mmc), N₂ molecules, H₂ molecules and O₂ molecules.", "Magnetism: antiferromagnetic, with no net moment. Spins are opposed in all of the Gd–Gd pairs at 3.82 Å and in half at 4.03 Å. The spins form alternating (012) layers, 2.8 Å apart. The moments within atomic spheres, whose radii are about 0.4 of each atom's shortest bond and so grow with it, are Gd ±6.85 μB.", "This is the lowest state found from 15 collinear starts. On the structure relaxed from parallel spins, rougher runs with fewer k-points give the states these energies in meV per Gd, by the share of Gd–Gd pairs that are opposed: this order (all at 3.82 Å, half at 4.03 Å, none at 6.61 Å and half at 7.65 Å), −1.0; all at 3.82 Å, half at 4.03 Å, all at 6.61 Å and half at 7.65 Å, −1.0; none at 3.82 Å, all at 4.03 Å, none at 6.61 Å and all at 7.65 Å, −0.6; none at 3.82 Å, all at 4.03 Å, none at 6.61 Å and none at 7.65 Å, −0.6; parallel, 0. With the full k-points, and relaxed only where that promised a gain, this state lies 1.0 meV per Gd below parallel spins. Relaxing this order promised next to no gain, so its structure is the one to which the parallel start relaxed. The list leaves out further states, from −0.4 up.", "Band gap (revPBE): 3.03 eV, direct. That is in the zone of the magnetic cell, which is twice as large as the crystal's primitive cell and folds its bands."]}, "run_times": {"this_calculation": ["revPBE single point, 18 runs (spin-polarised): from 9 s (18 atoms, 36 k-points, light settings) to 19 s (36 atoms, 16 k-points, light settings) on 4 vCPUs (AMD EPYC), summing to 4.0 min.", "revPBE single point, 5 runs (spin-polarised, light settings): from 7 s (36 atoms, 18 k-points) to 32 s (36 atoms, 60 k-points) on 16 vCPUs, summing to 73 s.", "revPBE relaxation, 8 runs (spin-polarised): from 8 s (18 atoms, 48 k-points, 2 steps) to 2.1 min (36 atoms, 96 k-points, 2 steps) on 16 vCPUs, summing to 4.3 min.", "revPBE single point with band energies, 2 runs (36 atoms, 96 k-points, spin-polarised): 53 s (bands at 38 k-points) and 3.0 min (bands at 107 k-points) on 16 vCPUs.", "Together these used 2.8 vCPU-hours."]}}